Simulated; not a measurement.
{"formula": "AgPdPt2O6", "space_group": "Cmmm", "property": "orbital make-up of the electronic states", "method": {"name": "r²SCAN, with Löwdin's projections of the states", "program": "our DFT code", "known_error": "In our tests on 61 crystals, our DFT code and VASP agreed within 0.05 eV on a centre and 1 point on a share nine times in ten, but another choice of orbitals often changes a share by 10 to 60% of itself, and typically moves a centre by 0.1 eV, or by 0.3 for an early metal's d and 0.7 for a metal's p."}, "notes": ["Our DFT code projects the states on free atoms' orbitals, made orthogonal by Löwdin's method, and our own script averages over energy, so counts and shares are approximate.", "A shell's centre is the mean energy of the middle 80% of its filled states, over all its element's atoms, and its marks are the means around their 10% and 90% points. Its count includes its share of the bonds, so a formally empty shell has one too.", "What a shell has below the lowest energy that is counted, as in the 2s bands of N, O and F, is left out, so its count can be short.", "Energies are from the Fermi level, and states are counted down to −12 eV. A shell may have gaps between its marks, so its centre is a mean and needn't be a level. Weight in a distant band can pull a mark far out, and the centre too.", "Densities of states are of both spins, and are converged to about 5%, except beside narrow peaks and in dips. Those at the Fermi level are averaged over about 0.1 eV, so beside a steep edge they take in its tail.", "The rest of the states lies in shells that aren't named, such as most elements' outer s, or in no orbital, as between the atoms. Most metals' empty p shells aren't projected on, so their neighbours' counts and shares take in part of that weight.", "These states are calculated without spin–orbit coupling, which would split Pt 5d.", "The remaining notes are on the crystal's structure and ground state.", "Without a U, r²SCAN can turn an insulating oxide or halide with moments into a metal.", "r²SCAN can give a metal moments that are too large, or that the real one lacks, and can choose the wrong order."], "caution": "The crystal's structure or ground state is in some doubt; see the notes after the results.", "structure": {"cell": {"a": 7.227, "b": 10.328, "c": 3.122}, "sites": [["Ag", "2a", 0, 0, 0], ["Pd", "2b", 0.5, 0, 0], ["Pt", "4f", 0.25, 0.25, 0.5], ["O", "4j", 0, 0.1638, 0.5], ["O", "8p", 0.2022, 0.369, 0]], "relaxed_in": "r²SCAN", "starting_structure": "a calculated one from the Open Quantum Materials Database"}, "values": {"filled_shells": {"Ag 4d": {"electrons_per_atom": 9.6, "centre_eV": -2.62, "lower_mark_eV": -4.8, "upper_mark_eV": -0.9}, "Pd 4d": {"electrons_per_atom": 8.5, "centre_eV": -2.63, "lower_mark_eV": -6.3, "upper_mark_eV": -0.8}, "Pt 5d": {"electrons_per_atom": 7.6, "centre_eV": -4.22, "lower_mark_eV": -7.6, "upper_mark_eV": -1.2}, "O 2p": {"electrons_per_atom": 4.9, "centre_eV": -4.53, "lower_mark_eV": -7.5, "upper_mark_eV": -1.1}}, "states_at_the_fermi_level_per_eV_per_atom": 0.25, "mean_states_per_eV_per_atom_in_ranges_from_the_fermi_level": {"−1.5 to 0 eV": 0.69, "−0.3 to 0 eV": 0.24, "0 to 0.3 eV": 0.23, "0 to 1.5 eV": 0.12}, "shares_at_the_fermi_level_percent": {"O 2p": 39, "Ag 4d": 22, "Pd 4d": 20, "Pt 5d": 14, "the rest": 5}, "states_at_the_fermi_level_per_eV_per_atom_of_its_element": {"Ag 4d": 0.54, "Pd 4d": 0.49, "Pt 5d": 0.17, "O 2p": 0.16}}, "ground_state": {"method": "r²SCAN", "program": "our DFT code", "energy_above_hull_meV_per_atom": 0, "magnetic_order": "ferromagnetic", "kind_of_order_is_decided_in_this_method": false}, "notes_on_the_results": {"notes": ["Within 1.5 eV of the Fermi level the density of states, per eV and atom and averaged over about 0.1 eV, is highest (1.13) at −0.85 eV. Within 1.5 eV of the Fermi level it is lowest (0.018) at +0.85 eV.", "The remaining notes are on the crystal's structure and ground state.", "The magnetic order is undecided, since the lowest states are too close to rank with confidence."]}, "run_times": {"this_property": ["Our DFT code, r²SCAN single point with density of states (10 atoms, 396 k-points, 2,541-point k-mesh for the density of states, spin-polarised): 46 s on 16 vCPUs (AMD EPYC)."]}}